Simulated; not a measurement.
{"formula": "LaY2Sn", "space_group": "Cmcm", "property": "magnetic moments under pressure", "method": {"name": "r²SCAN, from cells of slightly less and more volume with the shape and atoms relaxed, at 0 K", "program": "dft", "known_error": "In our tests of r²SCAN on three strongly magnetic metals, the net moment's fall with pressure was within 12% of the measured one in two of them, but three times too small in YFe₂, and in 29 crystals whose d ln m/d ln V was 1 or more, another meta-GGA found no magnetic order in half, and typically differed by a factor of two in the rest."}, "notes": ["The values leave out spin–orbit coupling.", "The remaining notes are on the crystal's structure and ground state.", "r²SCAN can give a metal moments that are too large, or that the real one lacks, and can choose the wrong order."], "values": {"log_moment_slope_with_log_volume": 1.39, "hydrostatic_bulk_modulus_GPa": 48.5}, "structure": {"cell": {"a": 4.724, "b": 23.015, "c": 4.821}, "sites": [["La", "4c", 0, 0.1955, 0.25], ["Y", "4c", 0, 0.5657, 0.25], ["Y", "4c", 0, 0.9412, 0.25], ["Sn", "4c", 0, 0.3416, 0.25]], "relaxed_in": "r²SCAN", "starting_structure": "a calculated one from the Alexandria database"}, "ground_state": {"method": "r²SCAN", "program": "dft", "energy_above_hull_meV_per_atom": 49, "magnetic_order": "ferromagnetic"}, "notes_on_the_results": {"notes": ["With 2% less and more volume (steps of 0.02 in ln V), and the shape and atoms relaxed, in the same magnetic order, the pressure changes by +1.00 and −0.94 GPa, which is a bulk modulus of 48.5 GPa. Each 1% of volume changes a by 0.42%, b by 0.23% and c by 0.36%.", "The integral of the spin density's size, which is 0.37 μB per atom, changes by −2.84% when squeezed and by +2.72% when stretched, so d ln m/d ln V is 1.39. The net moment changes by −0.006 and +0.004 μB per formula unit."]}, "run_times": {"this_property": ["r²SCAN relaxation in a fixed cell, 7 runs (16 atoms, 168 k-points, spin-polarised): from 1.9 min (4 steps) to 8.4 min (6 steps) on 16 vCPUs, summing to 38 min."]}}